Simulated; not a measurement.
{"formula": "TlNb2PS10", "space_group": "Pc", "property": "relaxed structure and formation energy", "method": {"name": "r²SCAN+rVV10", "program": "our DFT code", "known_error": "On compounds with a large volume per atom in our tests, it missed measured formation enthalpies by 0.06 eV per atom and volumes by 1.7% on average. Its competing phases and elements may have used one too. Put on one zero, their energies agreed within 0.13 meV per atom in nine of ten, but about one magnetic run in fifty ended in another state."}, "notes": ["A learned potential took the relaxation's first steps, and DFT finished it. No distortion of lower symmetry was looked for, except any that an order of spins or orbitals brings, so the crystal may be unstable against one.", "The values with spin–orbit coupling rest on a further run, with no atom moved. All the others leave it out. In our tests on six compounds, our DFT code and VASP differed by 0.01 eV per atom on average in the coupling's effect on the formation energy.", "The hull is built from a list of measured and predicted phases of these elements, in the same method. Most of those were relaxed by a learned potential and then loosely by DFT, which in a few left the potential's cell as it was.", "In our tests the cohesive energies of 22 transition metals missed by 0.4 eV per atom on average, and a compound carries its elements' errors in proportion.", "Without spin–orbit coupling, which lowers free atoms of Tl, Pb, Bi and Po, the cohesive energy is too high.", "A label such as Nb1 counts that element's sites, in the structure's order.", "Our list of phases has no other structure of this formula, so none was compared.", "The gap in r²SCAN+rVV10 is typically 20 to 30% too narrow, by our tests."], "values": {"formation_energy_eV_per_atom": -0.721, "energy_above_hull_meV_per_atom": 0, "cohesive_energy_eV_per_atom": 4.31, "band_gap_eV": 1.44, "gap_is_direct": false, "least_direct_gap_eV": 1.48, "density_g_per_cm3": 3.86, "volume_Å3_per_atom": 22.8, "magnetic_order": "none", "formation_energy_with_spin_orbit_eV_per_atom": -0.709, "band_gap_with_spin_orbit_eV": 1.39, "least_direct_gap_with_spin_orbit_eV": 1.42, "dimensions_of_bonding": 3, "is_polar": true, "nearest_neighbours_Å": {"P–S": 1.98, "S–S": 2.03, "Nb–S": 2.47, "Tl–S": 3.12}, "neighbours": {"Tl": "7 S at 3.12 to 3.64 Å [2 more S at 3.85 Å]", "Nb1 and Nb2": "8 S at 2.47 to 2.65 Å and 1 Nb at 2.87 Å", "P": "4 S (1 at 1.98, 2 at 2.06 and 1 at 2.08 Å)", "S1 and S2": "1 S at 2.03 Å and 2 Nb at 2.47 to 2.52 Å", "S3, S4, S7 and S9": "1 S at 2.04 to 2.05 Å, 2 Nb at 2.49 to 2.60 Å and 1 Tl at 3.43 to 3.64 Å", "S5 and S6": "1 P at 2.06 Å, 1 Nb at 2.57 to 2.62 Å (P–S–Nb 91°) and 1 Tl at 3.24 to 3.26 Å", "S8": "1 P at 2.08 Å and 2 Nb at 2.65 Å", "S10": "1 P at 1.98 Å and 1 Tl at 3.12 Å (P–S–Tl 93°)"}, "shortest_distances_of_other_pairs_Å": {"Tl–P": 3.77}, "lowest_mixture_of_other_formulas": [{"formula": "TlNb2P2S12", "space_group": "Ibca", "share_of_atoms": 0.486, "formation_energy_eV_per_atom": -0.651, "structure_is_by_analogy": true}, {"formula": "NbS3", "space_group": "P2_1/m", "share_of_atoms": 0.343, "formation_energy_eV_per_atom": -0.973, "structure_is_from": "the Materials Project"}, {"formula": "Tl3PS4", "space_group": "Pnma", "share_of_atoms": 0.114, "formation_energy_eV_per_atom": -0.512, "structure_is_from": "the Materials Project"}, {"formula": "S", "share_of_atoms": 0.057}], "energy_above_that_mixture_meV_per_atom": -12}, "structure": {"cell": {"a": 6.944, "b": 7.347, "c": 13.055, "beta": 106.53}, "sites": [["Tl", "2a", 0, 0.0095, 0], ["Nb", "2a", 0.4167, 0.4352, 0.2424], ["Nb", "2a", 0.4248, 0.4442, 0.9528], ["P", "2a", 0.5773, 0.094, 0.122], ["S", "2a", 0.1552, 0.3632, 0.3316], ["S", "2a", 0.1549, 0.3722, 0.7881], ["S", "2a", 0.1594, 0.45, 0.0582], ["S", "2a", 0.3532, 0.3329, 0.5889], ["S", "2a", 0.373, 0.0908, 0.2097], ["S", "2a", 0.4356, 0.0876, 0.9605], ["S", "2a", 0.6792, 0.3493, 0.4142], ["S", "2a", 0.685, 0.3602, 0.1388], ["S", "2a", 0.6968, 0.3896, 0.8635], ["S", "2a", 0.7867, 0.0939, 0.672]], "relaxed_in": "r²SCAN+rVV10", "before_relaxation": {"source": "a calculated one from the Materials Project", "space_group": "Pc", "cell": {"a": 7.258, "b": 7.744, "c": 13.186, "beta": 106.8}, "sites": [["Tl", "2a", 0, 0.0072, 0], ["Nb", "2a", 0.415, 0.4379, 0.2376], ["Nb", "2a", 0.4216, 0.4441, 0.9488], ["P", "2a", 0.5659, 0.1069, 0.1165], ["S", "2a", 0.162, 0.3727, 0.3262], ["S", "2a", 0.1625, 0.3763, 0.7824], ["S", "2a", 0.1679, 0.4523, 0.0535], ["S", "2a", 0.3535, 0.341, 0.5839], ["S", "2a", 0.3748, 0.1069, 0.2068], ["S", "2a", 0.4223, 0.106, 0.9565], ["S", "2a", 0.6693, 0.3609, 0.4104], ["S", "2a", 0.6705, 0.3612, 0.1348], ["S", "2a", 0.683, 0.3914, 0.859], ["S", "2a", 0.7641, 0.0766, 0.6615]]}}, "notes_on_the_results": {"notes": ["Through its 7 S, Tl shares edges with 2 Nb and 1 P, and corners with 6 Nb and 1 P. Through its 8 S, each Nb shares faces with 2 Nb, edges with 1 Tl and 1 P, and corners with 3 Tl. Through its 4 S, P shares edges with 1 Tl and 2 Nb, and a corner with 1 Tl.", "The crystal's strongest bonds, judged by their lengths, formed layers before its relaxation, and now form a three-dimensional network. A bond that joins them, Tl–S, has shortened from 3.69 to 3.43 Å.", "The formation energy is relative to hcp Tl, bcc Nb, black P (measured enthalpies usually start from red P or else from white P, which lies higher) and orthorhombic S₈.", "No moments survive from a start with parallel spins.", "The band gap is indirect, from a point near k = (0.43, 0.06, −0.49) to a point near k = (0.3, 0.5, −0.13). The least direct gap lies at a point near k = (0.42, 0.5, −0.34). Here k is in the reciprocal axes of the conventional cell."]}, "run_times": {"relaxation_and_ground_state": ["The learned potential PET-MAD, first guess at the structure, which DFT may not use (28 atoms): 20 s on 4 vCPUs (Intel Xeon).", "Our DFT code, r²SCAN+rVV10 single point (28 atoms, 16 k-points, spin-polarised): 19 s on 16 vCPUs (AMD EPYC).", "Our DFT code, r²SCAN+rVV10 single point (28 atoms, 12 k-points): 20 s on 4 vCPUs (AMD EPYC).", "Our DFT code, r²SCAN+rVV10 relaxation, 2 runs (28 atoms): 24 s (75 k-points, 2 steps) and 31 s (16 k-points, 9 steps) on 16 vCPUs (AMD EPYC).", "Our DFT code, r²SCAN+rVV10 single point with band energies, 3 runs (28 atoms, 16 k-points): from 15 s (bands at 11 k-points) to 39 s (bands at 69 k-points) on 16 vCPUs (AMD EPYC), summing to 92 s.", "Our DFT code, r²SCAN+rVV10+SOC single point with band energies (28 atoms, 12 k-points, bands at 14 k-points): 36 s on 16 vCPUs (AMD EPYC).", "Together these used 57 vCPU-minutes."]}}